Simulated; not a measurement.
{"formula": "Y12Co6Ni", "space_group": "Im-3", "property": "magnetic ground state among collinear orders", "method": {"name": "r²SCAN", "program": "dft", "known_error": "On metals of V to Ni other than oxides and halides in our tests, it told rightly whether a magnet has a net moment or is an antiferromagnet in 82 of 96, made strong magnets' net moments 14% too large on average, and gave moments to 13 of 22 that have no magnetic order. Its competing phases and elements may have used any of our builds. Put on one zero, their energies agreed within 0.13 meV per atom in nine of ten, but about one magnetic run in fifty ended in another state."}, "notes": ["The moments are spins alone, and a site's is that within a sphere whose radius is about 0.4 of its atom's shortest bond.", "The polarisation is averaged over about 0.1 eV.", "Moments that are too large can reverse the polarisation's sign, as they do in iron.", "r²SCAN puts the magnetic metals Cr, Fe and Co too low in energy beside many of their compounds, so one that has been made can seem unstable, most of all where that element is among its competing phases.", "In our tests r²SCAN made most magnetic metals' net moments too large, a few by over half. A weak moment can be several times too large, and even a large one may not be real."], "caution": "Some of these results are doubtful; see the notes after them.", "values": {"magnetic_order": "ferrimagnetic", "kind_of_order_is_decided_in_this_method": true, "net_moment_μB_per_formula_unit": 0.23, "magnetisation_T": 0.006, "site_moments_μB": {"Y": 0.15, "Co": -0.94, "Ni": -0.13}, "spin_polarisation_at_fermi_level_percent": 52, "list_of_orders": [{"order": "parallel spins on Co", "energy_meV_per_magnetic_atom": 0}, {"order": "spins opposed in 1/3 of the Co–Co pairs at 3.89 Å", "energy_meV_per_magnetic_atom": 8.7}, {"order": "spins opposed in 2/3 of the Co–Co pairs at 3.89 Å", "energy_meV_per_magnetic_atom": 21}, {"order": "spins opposed in all of the Co–Co pairs at 3.89 Å", "energy_meV_per_magnetic_atom": 22}]}, "structure": {"cell": {"a": 9.629}, "sites": [["Y", "24g", 0, 0.1903, 0.2984], ["Co", "12e", 0.1124, 0, 0.5], ["Ni", "2a", 0, 0, 0]], "relaxed_in": "r²SCAN", "starting_structure": "a calculated one from the Alexandria database"}, "ground_state": {"method": "r²SCAN", "program": "dft", "energy_above_hull_meV_per_atom": 94}, "notes_on_the_results": {"notes": ["By their coarse meshes of k-points, the list's energies can be several meV off.", "The sites' moments are largely cancelled by an opposed spin that is spread over the other atoms and between them.", "This is the lowest state found from seven collinear starts. The list's distances and energies, per Co, are from rougher runs with fewer k-points, on the structure relaxed from parallel spins. With the two compared states relaxed and with the full k-points, the best other state whose large spins aren't parallel lies 5.0 meV per Co higher. The list leaves out further states, from +40 up.", "It isn't a half-metal: the majority spin has a gap of 0.13 eV, but the Fermi level lies 0.23 eV below it."]}}